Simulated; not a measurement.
{"formula": "AuTeSe", "space_group": "P3m1", "property": "optical response and colour of a metal", "method": {"name": "r²SCAN+rVV10", "program": "dft", "known_error": "In our tests on 21 metals, its reflectance near 633 nm missed the measured one by 4 percentage points in the median, but by 19 to 28 in copper, TiN and AuAl₂, and in an earlier test by 38 in VN."}, "notes": ["The spectrum is that of independent particles, without local fields or spin–orbit coupling. The free electrons' damping isn't calculated, but taken as 0.1 eV. The transitions between bands are smeared by 0.1 eV, and their lifetimes, which would smooth peaks and dips, are left out.", "A reflectance is a flat surface's at normal incidence, and the colour is that of its mirror reflection in daylight. They and ε are means over polarisations. The film is free-standing and has that mean ε, and the sunlight is AM1.5G. The sphere is far smaller than the wavelength, and a value for a range is a mean over photon energy.", "r²SCAN+rVV10 puts the filled d bands of Au too high, so any transitions from them begin too low, in a true metal by some tenths of an eV. Local fields would change ε most for light polarised perpendicular to its layers.", "The lowest plasmon is taken as the first energy at which ε₁ rises through zero with an ε₂ under 2, or under 5 if that zero is sharp. The strongest peak of energy loss can lie far higher. Over 8 eV ε₁ often grazes zero, so the plasmon can be many eV wide, and another zero could have counted. Its energy hasn't been tested against measurement."], "structure": {"cell": {"a": 4.03, "c": 4.93}, "sites": [["Au", "1a", 0, 0, 0], ["Te", "1b", "1/3", "2/3", 0.3056], ["Se", "1c", "2/3", "1/3", 0.7201]], "relaxed_in": "r²SCAN+rVV10", "starting_structure": "a calculated one from the Alexandria database"}, "values": {"unscreened_plasma_energy_of_free_electrons_eV": 7.41, "least_unscreened_plasma_energy_over_polarisations_eV": 7.16, "polarisation_of_plasmon_and_onset": "none, as they are those of the mean ε", "lowest_plasmon_eV": 16.95, "interband_onset_eV": null, "reflectance_percent": {"450 nm": 76, "550 nm": 86, "633 nm": 87, "650 nm": 87}, "permittivity_at_633_nm": {"ε1": -27, "ε2": 11}, "interband_ε2": {"0.5 eV": 156, "0.75 eV": 66, "1 eV": 65, "1.25 eV": 47, "1.5 eV": 23, "2 eV": 9.9, "3 eV": 4.5, "5 eV": 3.7}, "plasmonic_quality_−ε1/ε2_at_633_nm": 2.4, "colour_CIELAB": {"L*": 94, "a*": -1, "b*": 6, "C*": 6}, "sunlight_absorbed_by_an_opaque_piece_percent": 16, "daylight_through_a_10_nm_film_percent": 28, "width_of_hyperbolic_range_eV": 0.0, "absorption_of_a_small_sphere_in_water_um2_per_um3": {"400 to 700 nm": 15, "700 to 1350 nm": 1.4}, "mean_interband_ε2_from_800_to_2500_nm": 63}, "ground_state": {"method": "r²SCAN+rVV10", "program": "dft", "energy_above_hull_meV_per_atom": 72, "magnetic_order": "none"}, "notes_on_the_results": {"notes": ["The free electrons' plasma energy is 7.41 eV (7.2 across c and 7.9 along c). The mean ε₁ first rises through zero at 6.98 eV, but with an ε₂ of 2.8 that is too damped to count as a plasmon. With such a loss a zero counts only if its width is under a fifth of its energy, and this one's width is 3.32 eV. The lowest zero that is sharp, or has little loss, is the plasmon at 16.95 eV.", "Up to 8 eV, the mean ε₂ of the transitions between bands has local peaks of 171 at 0.4 eV and 5.8 at 3.5 eV. It is already over 1 at 0.3 eV, the lowest energy that is looked at, so no onset is given. A clear window, in which it stays under 1 just above the plasmon, is looked for only where the plasmon lies under 5 eV.", "At 633 nm, depending on the polarisation, it reflects 86% across c and 89% along c, a contrast of 2 points by the unrounded values.", "The absorption of a small sphere of it in water has no strong, clear peak between 0.5 and 5 eV, but rises to 135 μm² per μm³ by 5 eV. The sphere's plasmon needs ε₁ near −3.5 and a small ε₂.", "From 7.82 eV to 8 eV, the highest that is looked at, ε₁ is negative for one polarisation and positive for another, and that is the widest of several such stretches. But to count as hyperbolic it has to be larger in size than ε₂ in both, and no such range is 0.05 eV wide. Within that stretch it comes nearest at 7.99 eV, where ε is −0.63 + 4.2i across c and 1.0 + 2.1i along c."]}, "run_times": {"this_property": ["r²SCAN+rVV10 single point with independent-particle optics (3 atoms, 972 k-points, 48 bands, k·p interpolation between the k-points): 58 s on 4 vCPUs (Intel Xeon)."]}}